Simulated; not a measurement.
{"material": "amorphous SiO₂/largely crystalline HfO₂ with an oxide layer of 75% Na and 25% Ga", "family": "dipole layers between amorphous silica and largely crystalline hafnia", "design": {"dopant": "Ga", "codopant": "Na", "share": 75}, "added_cations_1e14_per_cm2": {"Ga": 1.81, "Na": 5.44}, "method": "Learned potentials made this structure. NEP89 quenched the two films, and PET-MAD relaxed them, and then, with every mass set to 25 u, melted the middle of the stack at 5000 K, held it at 3200 K for 4.5 ps, cooled it to 1400 K in 9 ps and then to 100 K, and relaxed it. r²SCAN at 500 eV (PAW, Γ point, dipole correction) then relaxed it for up to 12 steps, towards 0.12 eV/Å. Atoms tagged 0 stayed where the potentials put them, and those tagged 2 moved as one body. The undoped stacks' and crystalline oxides' values were calculated beforehand in the DFT code, with the same PAW files. A threshold shift is the vacuum step of a blank, which is the same stack with a layer of HfO₂, less this stack's.", "check_against_measurements": "This method missed its check: for six elements, differences between mean shifts were 0.32 V off, where 0.25 was allowed and predicting no change gives 0.44. That supports a large change's direction, and not its size. The other quantities are unchecked. No measured shift was compared for Ga. No measured shift was compared for Na.", "limits": "There is no silicon channel, gate metal or fixed charge, and the layer was put at the interface by hand. The potentials have no explicit long-range electrostatics. PET-MAD's energies favour large dipoles more than r²SCAN's do, so it probably exaggerates differences between layers. The slab's free faces can set its gap. The melt's height is fixed by an assumed volume for each oxide, which the added thickness mostly repeats.", "note": "This is one small glass. Its step scatters from glass to glass by 0.6 to 1.2 V, depending on the layer, so only the mean of many is a prediction. A state's shares are as the DFT code divides it among the atoms, and another division would give other shares.", "zero_of_the_shifts": "The blank only adds HfO₂ to HfO₂, which should shift nothing, yet its vacuum step lies 0.26 ± 0.05 V from that of the stack with no layer, for an unknown cause. So the zero of these shifts is unsure by about that much, and those from the blank were mostly more negative than the measured ones.", "threshold_shift_of_all_cells_V": {"mean": -1.174, "standard_error": 0.081, "cells": 125, "mean_from_the_stack_with_no_layer": -0.91}, "r2SCAN": {"vacuum_step_hafnia_less_silica_eV": 0.338, "slab_gap_eV": 3.657, "highest_filled_state_shares": {"O": 0.95, "Si": 0.0, "Hf": 0.04, "Na": 0.01, "Ga": 0.0}, "lowest_empty_state_shares": {"O": 0.58, "Si": 0.14, "Hf": 0.03, "Na": 0.11, "Ga": 0.14}, "threshold_shift_V": -1.887, "largest_force_left_eV_per_angstrom": 0.119, "dopants": {"Ga": {"effective_coordination_number": 3.75, "oxygen_bond_angstrom": 1.883, "share_of_its_oxygens_on_Si": 0.14, "share_of_its_oxygens_on_Hf": 0.71}, "Na": {"effective_coordination_number": 3.98, "oxygen_bond_angstrom": 2.385, "share_of_its_oxygens_on_Si": 0.63, "share_of_its_oxygens_on_Hf": 0.42}}, "Si_O_Si_bridges": 44, "oxygens_on_one_Si": 8, "O_O_bonds": 0}, "structure_from_the_learned_potentials": {"cell_angstrom": [10.5, 10.5, 28.0], "elements": "O O Si O O O O O O O Si O O O Si Si O O Si Si O O Si Si O O Si O Si Si O Si Si Si Si Si O Si Si O Si O Si O O O O O Si O O O O O O Si O O O O O O O Si O O Si O O O O O Hf O O Hf O O O O O Hf Hf Hf O Hf O O O O Hf O O O Hf O O Hf Hf O O O O O O O Hf O O O Hf Hf Hf O O O O O O O O Hf O O O Hf Hf Hf O Hf O Hf O O Hf O O O O Hf Hf Hf O O O Na Ga O Na O Na Ga O Na Na O Na O", "tags": "01011101001011010000100101111100011100000000010100001111011111011111100021121221221111222221221111221121121221112112212122112112122221121122122111111111111111", "positions_angstrom": [[8.918, 8.432, 8.259], [3.299, 10.42, 12.121], [9.775, 1.052, 7.026], [7.862, 10.074, 10.084], [9.686, 8.193, 10.784], [5.517, 0.635, 10.875], [4.837, 8.443, 7.857], [1.137, 0.868, 13.184], [6.283, 1.078, 8.473], [0.777, 1.049, 6.438], [6.542, 7.638, 11.826], [5.702, 6.305, 5.429], [1.003, 10.427, 10.711], [4.735, 6.503, 9.808], [7.134, 6.383, 6.301], [1.274, 2.457, 13.549], [3.78, 4.45, 5.174], [2.109, 9.531, 5.313], [1.842, 8.138, 6.155], [5.511, 2.351, 7.827], [6.913, 9.217, 14.766], [2.535, 3.349, 7.128], [4.111, 5.93, 5.825], [7.841, 3.763, 10.203], [6.579, 3.515, 7.605], [1.218, 8.714, 12.664], [0.51, 1.247, 9.859], [4.172, 4.458, 11.529], [1.691, 10.191, 12.211], [8.499, 8.56, 9.827], [4.159, 5.885, 7.449], [8.142, 3.76, 7.327], [2.794, 3.078, 8.697], [9.311, 2.585, 12.21], [2.55, 4.515, 11.461], [7.266, 7.632, 14.694], [8.94, 2.442, 6.726], [2.239, 0.499, 6.011], [9.228, 8.556, 6.669], [8.087, 7.658, 5.899], [5.133, 6.892, 8.292], [8.111, 5.044, 6.302], [3.501, 2.99, 5.863], [4.367, 2.756, 8.896], [4.866, 2.257, 6.353], [10.317, 2.201, 10.951], [2.849, 6.98, 5.506], [6.46, 4.563, 10.193], [3.508, 9.333, 8.187], [3.264, 0.193, 7.293], [6.653, 6.576, 7.843], [2.259, 8.384, 7.724], [7.235, 7.62, 10.352], [1.942, 5.934, 12.018], [2.201, 3.264, 12.472], [4.475, 9.939, 11.145], [0.204, 7.961, 6.211], [2.309, 4.223, 9.829], [7.569, 2.187, 10.316], [5.833, 6.229, 12.126], [5.405, 8.796, 11.816], [10.307, 3.188, 13.391], [8.663, 4.085, 8.838], [6.844, 0.811, 9.963], [3.622, 9.522, 9.788], [8.661, 4.03, 11.594], [5.282, 5.394, 10.881], [1.851, 1.834, 9.167], [8.439, 1.428, 12.814], [9.102, 10.183, 6.416], [2.8, 1.732, 5.081], [9.939, 0.973, 8.645], [10.394, 8.088, 22.493], [5.125, 0.025, 19.086], [8.632, 2.795, 19.142], [6.893, 2.84, 22.495], [1.641, 5.2, 19.306], [1.646, 4.133, 22.867], [3.393, 1.365, 21.105], [3.122, 0.342, 17.385], [10.392, 9.339, 20.909], [3.393, 2.838, 22.493], [5.116, 1.342, 17.382], [0.033, 9.387, 18.748], [4.994, 0.504, 15.517], [8.515, 6.53, 17.448], [8.644, 1.694, 22.919], [3.393, 6.616, 21.107], [6.894, 6.615, 21.107], [8.642, 9.383, 22.867], [8.644, 5.502, 21.394], [8.705, 0.044, 19.276], [10.394, 6.617, 21.103], [1.642, 1.692, 22.917], [1.665, 1.743, 17.027], [5.81, 7.021, 15.145], [3.574, 8.318, 13.928], [10.428, 4.104, 18.758], [3.394, 8.089, 22.494], [5.143, 1.692, 22.919], [1.692, 10.339, 19.383], [4.054, 8.32, 16.874], [10.393, 1.366, 21.107], [1.633, 2.774, 18.723], [8.658, 5.306, 19.187], [5.144, 6.942, 22.919], [5.196, 6.672, 17.598], [6.892, 9.338, 20.911], [10.392, 4.09, 20.913], [6.832, 5.32, 17.32], [6.913, 9.241, 18.779], [8.664, 1.453, 17.713], [6.895, 8.088, 22.494], [1.564, 8.116, 18.018], [1.587, 6.354, 15.043], [5.139, 4.133, 22.868], [8.64, 4.135, 22.869], [5.104, 5.297, 19.212], [6.894, 1.366, 21.107], [5.112, 2.786, 18.967], [8.646, 6.942, 22.919], [5.143, 0.252, 21.394], [8.98, 8.088, 18.604], [10.172, 2.852, 17.064], [3.393, 4.089, 20.909], [3.376, 4.034, 18.731], [6.833, 3.871, 18.764], [1.642, 0.253, 21.392], [5.069, 8.0, 19.116], [5.143, 5.503, 21.395], [5.143, 9.383, 22.867], [8.642, 0.254, 21.394], [6.893, 4.088, 20.911], [3.32, 5.628, 17.263], [3.377, 9.272, 18.675], [1.641, 9.383, 22.865], [3.546, 2.835, 17.004], [10.472, 5.677, 17.272], [3.394, 9.337, 20.91], [10.394, 2.839, 22.495], [4.854, 9.011, 15.19], [1.642, 5.503, 21.395], [1.642, 6.942, 22.919], [6.881, 7.839, 17.374], [1.71, 2.602, 15.082], [3.373, 4.346, 15.268], [1.669, 6.57, 16.95], [8.548, 6.935, 15.396], [10.389, 4.512, 15.322], [7.038, 0.131, 17.363], [9.568, 6.306, 12.081], [2.144, 7.292, 13.566], [7.668, 7.635, 13.013], [6.974, 0.956, 14.478], [1.292, 7.901, 10.251], [10.475, 0.298, 17.275], [9.196, 9.716, 12.607], [6.951, 2.556, 17.132]]}, "structure_after_r2SCAN": {"cell_angstrom": [10.5, 10.5, 28.0], "elements": "O O Si O O O O O O O Si O O O Si Si O O Si Si O O Si Si O O Si O Si Si O Si Si Si Si Si O Si Si O Si O Si O O O O O Si O O O O O O Si O O O O O O O Si O O Si O O O O O Hf O O Hf O O O O O Hf Hf Hf O Hf O O O O Hf O O O Hf O O Hf Hf O O O O O O O Hf O O O Hf Hf Hf O O O O O O O O Hf O O O Hf Hf Hf O Hf O Hf O O Hf O O O O Hf Hf Hf O O O Na Ga O Na O Na Ga O Na Na O Na O", "tags": "01011101001011010000100101111100011100000000010100001111011111011111100021121221221111222221221111221121121221112112212122112112122221121122122111111111111111", "positions_angstrom": [[8.918, 8.432, 8.259], [3.295, 10.616, 12.029], [9.775, 1.052, 7.026], [7.899, 10.136, 10.085], [9.694, 8.23, 10.775], [5.538, 0.706, 10.866], [4.837, 8.443, 7.857], [1.172, 0.996, 13.183], [6.283, 1.078, 8.473], [0.777, 1.049, 6.438], [6.531, 7.728, 11.732], [5.702, 6.305, 5.429], [0.945, 10.518, 10.731], [4.724, 6.54, 9.805], [7.134, 6.383, 6.301], [1.393, 2.594, 13.463], [3.78, 4.45, 5.174], [2.109, 9.531, 5.313], [1.842, 8.138, 6.155], [5.511, 2.351, 7.827], [7.186, 9.556, 14.464], [2.535, 3.349, 7.128], [4.111, 5.93, 5.825], [7.855, 3.82, 10.214], [6.579, 3.515, 7.605], [1.303, 8.828, 12.624], [0.501, 1.314, 9.845], [4.218, 4.484, 11.482], [1.704, 10.328, 12.188], [8.512, 8.608, 9.821], [4.159, 5.885, 7.449], [8.142, 3.76, 7.327], [2.794, 3.078, 8.697], [9.427, 2.739, 12.175], [2.6, 4.599, 11.357], [7.481, 7.959, 14.513], [8.94, 2.442, 6.726], [2.239, 0.499, 6.011], [9.228, 8.556, 6.669], [8.087, 7.658, 5.899], [5.133, 6.892, 8.292], [8.111, 5.044, 6.302], [3.501, 2.99, 5.863], [4.367, 2.756, 8.896], [4.866, 2.257, 6.353], [10.361, 2.375, 10.861], [2.849, 6.98, 5.506], [6.498, 4.652, 10.172], [3.508, 9.333, 8.187], [3.264, 0.193, 7.293], [6.653, 6.576, 7.843], [2.259, 8.384, 7.724], [7.203, 7.696, 10.252], [2.054, 6.035, 11.908], [2.215, 3.304, 12.264], [4.465, 10.04, 11.104], [0.204, 7.961, 6.211], [2.347, 4.293, 9.735], [7.558, 2.253, 10.314], [5.851, 6.317, 12.104], [5.373, 8.858, 11.724], [10.426, 3.345, 13.348], [8.663, 4.085, 8.838], [6.868, 0.863, 9.965], [3.608, 9.575, 9.77], [8.691, 4.137, 11.58], [5.312, 5.451, 10.875], [1.858, 1.843, 9.147], [8.586, 1.56, 12.752], [9.102, 10.183, 6.416], [2.8, 1.732, 5.081], [9.939, 0.973, 8.645], [10.792, 8.635, 22.154], [5.524, 0.536, 18.762], [9.003, 3.292, 18.839], [7.291, 3.387, 22.156], [2.029, 5.789, 18.893], [2.044, 4.68, 22.528], [3.791, 1.912, 20.766], [3.546, 0.8, 17.088], [10.79, 9.886, 20.57], [3.791, 3.385, 22.154], [5.473, 1.829, 17.077], [0.414, 9.874, 18.442], [5.294, 0.941, 15.209], [8.89, 7.009, 17.17], [9.042, 2.241, 22.58], [3.791, 7.162, 20.768], [7.292, 7.162, 20.768], [9.04, 9.93, 22.528], [9.042, 6.049, 21.055], [9.088, 0.556, 18.94], [10.792, 7.164, 20.764], [2.04, 2.239, 22.578], [2.026, 2.131, 16.88], [6.022, 7.399, 15.003], [3.735, 8.656, 13.816], [10.79, 4.577, 18.461], [3.792, 8.636, 22.155], [5.541, 2.239, 22.58], [2.062, 10.927, 19.011], [4.42, 8.824, 16.621], [10.791, 1.913, 20.768], [2.021, 3.305, 18.487], [9.017, 5.81, 18.885], [5.542, 7.489, 22.58], [5.59, 7.155, 17.278], [7.29, 9.885, 20.572], [10.79, 4.636, 20.574], [7.227, 5.801, 17.004], [7.305, 9.738, 18.442], [9.039, 1.954, 17.405], [7.293, 8.634, 22.155], [1.944, 8.58, 17.787], [1.916, 6.571, 14.966], [5.537, 4.68, 22.529], [9.038, 4.682, 22.53], [5.516, 5.789, 18.895], [7.292, 1.912, 20.768], [5.504, 3.273, 18.65], [9.044, 7.489, 22.58], [5.541, 0.799, 21.055], [9.358, 8.594, 18.293], [10.561, 3.321, 16.815], [3.791, 4.636, 20.57], [3.791, 4.516, 18.418], [7.216, 4.368, 18.45], [2.04, 0.8, 21.053], [5.496, 8.506, 18.804], [5.541, 6.05, 21.056], [5.541, 9.93, 22.528], [9.04, 0.801, 21.055], [7.291, 4.634, 20.572], [3.762, 6.084, 16.971], [3.777, 9.762, 18.392], [2.039, 9.93, 22.526], [3.902, 3.293, 16.724], [10.783, 6.125, 17.003], [3.792, 9.884, 20.571], [10.792, 3.386, 22.156], [5.114, 9.472, 14.914], [2.041, 6.05, 21.056], [2.04, 7.489, 22.58], [7.281, 8.333, 17.028], [2.004, 2.851, 14.903], [3.642, 4.749, 14.993], [2.038, 6.911, 16.91], [8.842, 7.294, 15.082], [10.734, 4.888, 15.1], [7.425, 0.607, 16.997], [9.561, 6.481, 12.226], [2.351, 7.556, 13.533], [7.711, 7.796, 12.834], [7.376, 1.301, 14.546], [1.316, 7.854, 10.37], [10.833, 0.755, 16.944], [9.095, 9.866, 12.6], [7.334, 3.043, 16.808]]}, "run_times": ["melt and quench of 2 cells with the learned potential PET-MAD, 64 runs (158 atoms): 2,685 to 6,241 s each on 4 vCPUs (AMD EPYC, Intel Xeon).", "r²SCAN relaxation, 125 runs (158 atoms): 138 to 780 s each on 16 vCPUs (AMD EPYC, Intel Xeon).", "HSE06 single point, 4 runs (158 atoms): 514 to 1,085 s each on 16 vCPUs (AMD EPYC, Intel Xeon)."]}